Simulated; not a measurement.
{"formula": "Sc2VMoO6", "space_group": "R3", "property": "infrared spectrum", "method": {"name": "r²SCAN+U (U = 1 eV on V and 2.7 eV on Mo), from the harmonic vibrations at Γ and the Born charges, with those charges from Berry phases, and with the electronic permittivity in HSE06", "program": "our DFT code", "known_error": "In our tests of r²SCAN on 200 measured infrared and Raman lines of 41 crystals, half of the frequencies were within 1.6% and nine in ten within 7%, soft ones worst, but no intensity was compared with a measurement; none of those tests was on a magnet."}, "notes": ["In our tests HSE06's electronic permittivity was 5% below the measured one in MnO, and 7 to 25% below PBEsol+U's in four oxides.", "By symmetry, the optical modes are 9A + 9E, seen in both Raman and infrared spectra.", "Only a few kinds of bond are examined in naming a mode's motion, so it may also stretch others.", "The lines are at their harmonic, transverse frequencies. Stability away from Γ wasn't calculated. Intensities are areas, averaged over directions and for a mole of the formula as it's written. A relative one has the largest as 100. Brackets give the direction of the field that is absorbed. Only the main shares of the kinetic energy are given.", "The remaining notes are on the crystal's structure and ground state.", "In r²SCAN+U, our DFT code puts Mo₂O₃, of which our lists have no measured sample, 0.2 eV per Mo below a mixture of Mo and MoO₂, with the metal at its fitted energy. VASP, whose U acts on other orbitals, puts it 0.1 eV above. So the energy of a reaction in which trivalent Mo changes its valence is unsure by a few tenths of an eV per Mo, which can bear on the energy above the hull.", "The gap in r²SCAN+U may be too narrow, but a U on Mo or W can also open a gap in a crystal that is really a metal.", "r²SCAN+U can choose the wrong magnetic order, or give one to a crystal that really has none."], "structure": {"cell": {"a": 5.271, "c": 14.189}, "sites": [["Sc", "3a", 0, 0, 0], ["Sc", "3a", 0, 0, 0.499], ["V", "3a", 0, 0, 0.7058], ["Mo", "3a", 0, 0, 0.2056], ["O", "9b", -0.002, 0.7056, 0.6094], ["O", "9b", 0.033, 0.3512, 0.7732]], "relaxed_in": "r²SCAN+U (U = 1 eV on V and 2.7 eV on Mo)", "starting_structure": "a calculated one from the Alexandria database"}, "values": {"infrared_active_lines": 18, "strongest_line_cm-1": 439, "its_intensity_km_per_mol": 3987, "total_intensity_km_per_mol": 10501, "highest_polar_longitudinal_frequency_cm-1": 705, "lines": [{"frequency_cm-1": 200, "symmetry": "A (∥ c)", "relative_intensity": 0, "raman_active": true, "kinetic_energy": "Sc 46%, Mo 31%, V 21%"}, {"frequency_cm-1": 241, "symmetry": "E (⊥ c)", "relative_intensity": 5, "raman_active": true, "kinetic_energy": "Sc 48%, Mo 42%"}, {"frequency_cm-1": 260, "symmetry": "A (∥ c)", "relative_intensity": 5, "raman_active": true, "kinetic_energy": "Sc 68%"}, {"frequency_cm-1": 263, "symmetry": "E (⊥ c)", "relative_intensity": 2, "raman_active": true, "kinetic_energy": "Sc 56%, V 24%, O 15%"}, {"frequency_cm-1": 283, "symmetry": "E (⊥ c)", "relative_intensity": 17, "raman_active": true, "kinetic_energy": "O 80%, Sc 16%"}, {"frequency_cm-1": 316, "symmetry": "E (⊥ c)", "relative_intensity": 7, "raman_active": true, "kinetic_energy": "O 46%, V 25%, Sc 21%"}, {"frequency_cm-1": 334, "symmetry": "A (∥ c)", "relative_intensity": 28, "raman_active": true, "kinetic_energy": "O 75%"}, {"frequency_cm-1": 365, "symmetry": "E (⊥ c)", "relative_intensity": 9, "raman_active": true, "kinetic_energy": "O 64%, V 21%"}, {"frequency_cm-1": 376, "symmetry": "A (∥ c)", "relative_intensity": 0, "raman_active": true, "kinetic_energy": "O 98%"}, {"frequency_cm-1": 381, "symmetry": "A (∥ c)", "relative_intensity": 3, "raman_active": true, "kinetic_energy": "Sc 46%, V 43%"}, {"frequency_cm-1": 424, "symmetry": "E (⊥ c)", "relative_intensity": 23, "raman_active": true, "kinetic_energy": "O 89%", "motion": "stretches Sc–O"}, {"frequency_cm-1": 439, "symmetry": "E (⊥ c)", "relative_intensity": 100, "raman_active": true, "kinetic_energy": "O 82%", "motion": "stretches Sc–O and V–O"}, {"frequency_cm-1": 469, "symmetry": "A (∥ c)", "relative_intensity": 16, "raman_active": true, "kinetic_energy": "O 96%", "motion": "stretches Sc–O"}, {"frequency_cm-1": 477, "symmetry": "A (∥ c)", "relative_intensity": 29, "raman_active": true, "kinetic_energy": "O 92%", "motion": "stretches V–O"}, {"frequency_cm-1": 503, "symmetry": "E (⊥ c)", "relative_intensity": 12, "raman_active": true, "kinetic_energy": "O 94%", "motion": "stretches Sc–O and V–O"}, {"frequency_cm-1": 550, "symmetry": "E (⊥ c)", "relative_intensity": 6, "raman_active": true, "kinetic_energy": "O 95%", "motion": "stretches Sc–O"}, {"frequency_cm-1": 593, "symmetry": "A (∥ c)", "relative_intensity": 0, "raman_active": true, "kinetic_energy": "O 100%", "motion": "stretches Sc–O"}, {"frequency_cm-1": 649, "symmetry": "A (∥ c)", "relative_intensity": 0, "raman_active": true, "kinetic_energy": "O 100%"}]}, "ground_state": {"method": "r²SCAN+U", "program": "our DFT code", "energy_above_hull_meV_per_atom": 32, "magnetic_order": "antiferromagnetic"}, "notes_on_the_results": {"notes": ["The Born charges, as means over directions and each element's atoms, are 4.05 for Sc, 3.67 for V, 3.06 for Mo and −2.47 for O. A line's dipole needn't follow from the mean Born charges, since their principal values run from −3.52 to −1.51 for O."]}, "run_times": {"this_property": ["Our DFT code, r²SCAN+U finite-difference Γ-point phonons with their ground state (20 atoms, 64 k-points, spin-polarised): 13 min on 16 vCPUs (Intel Xeon).", "Our DFT code, r²SCAN+U single point with Berry-phase polarisation, 21 runs (20 atoms, 6×6×6 k-mesh, spin-polarised): 27 s to 3.3 min each on 16 vCPUs (Intel Xeon), summing to 41 min.", "Our DFT code, HSE06 single point (20 atoms, 25 k-points, spin-polarised): 2.0 min on 16 vCPUs (Intel Xeon).", "Our DFT code, HSE06 DFPT permittivity and Born charges with their ground state (20 atoms, 25 k-points, further k-points of its own for the field's response, spin-polarised): 5.0 min on 32 vCPUs (AMD EPYC).", "Together these used 18 vCPU-hours."]}}